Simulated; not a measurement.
{"formula": "Na3Li2Co3N3", "space_group": "P-62m", "property": "refractive index and optical absorption", "method": {"name": "r²SCAN by independent particles, moved to HSE06's gap, without excitons, local fields, phonons or spin–orbit coupling", "program": "dft", "known_error": "Our tests don't cover a spectrum that fails its checks."}, "notes": ["HSE06 can open a false gap in a magnetic chalcogenide, pnictide or intermetallic compound of V, Cr, Fe, Co or Ni that is really a metal, or make a real gap far too wide: in one of our tests three times the measured one.", "The remaining notes are on the crystal's structure and ground state.", "r²SCAN can choose the wrong magnetic order, or give one to a crystal that really has none."], "caution": "Some of these results are doubtful; see the notes after them.", "values": {"refractive_index_at_589_nm": null, "onset_of_direct_absorption_at_1_per_μm_eV": null}, "structure": {"cell": {"a": 7.195, "c": 3.499}, "sites": [["Na", "3f", 0.2588, 0, 0], ["Li", "2c", "1/3", "2/3", 0], ["Co", "3g", 0.606, 0, 0.5], ["N", "3f", 0.6042, 0, 0]], "relaxed_in": "r²SCAN", "starting_structure": "a calculated one, made by putting other elements into a structure from the Materials Project or the Crystallography Open Database and relaxing it with the learned potential PET-OMat"}, "ground_state": {"method": "r²SCAN", "program": "dft", "energy_above_hull_meV_per_atom": 0, "magnetic_order": "antiferromagnetic"}, "notes_on_the_results": {"notes": ["The unshifted direct gap is under 0.15 eV. The dipoles grow as one over that gap, and a shift doesn't shrink them, so the absorption near the edge can be far too high. So none of the figures in these notes is given as a value.", "Optical spectrum by independent particles, in the DFT code with r²SCAN, without excitons, local fields, phonons or spin–orbit coupling. Every transition is moved up by 0.95 eV, which makes the least direct gap 1.07 eV, as in HSE06. The band gap in HSE06 is 0.91 eV, and without phonons nothing is absorbed between the two.", "The transition across r²SCAN's least direct gap is weak: its Kane energy 2|p|²/m is 0.04 eV, as a mean over polarisations (0.06 across c and 0.00 along c). The first one at that point whose mean Kane energy is 1 eV or more lies 1.97 eV higher. But absorption is strong just above that gap, from transitions at other k-points, so this one doesn't describe the edge, which is given no Kane energy.", "Averaged over polarisations, absorption reaches 1 per μm (10⁴ cm⁻¹) at 1.07 eV, which is 0.15 eV above the band gap of 0.91 eV, and 10 per μm at 1.07 eV. At 589 nm (2.10 eV) it is 13 per μm.", "The polarisations' onsets lie close together: their spread, from where one reaches 1 per μm to where all do, is 0.05 eV.", "Up to 8 eV, the mean ε₂, smoothed by 0.1 eV, has peaks of 37 at 1.1 eV, 17 at 3.3 eV, 4.1 at 5.7 eV and 4.1 at 6.9 eV.", "With the ions held, the mean permittivity is 14.14 in the static limit, for a long-wave index of 3.76 and a birefringence of 2.119. At 589 nm the mean refractive index is 3.09 (2.58 across c and 3.96 along c), with a birefringence of 2.400. That photon's energy lies above the direct gap, so the index there is the real part of a complex one, and can change fast with the wavelength. The mean index rises by 0.5337 from 656 to 486 nm, for an Abbe number of 3.9, which doesn't count, since the crystal absorbs at or near those wavelengths.", "Sunlight (AM1.5G) offers 52.1 mA/cm² above the band gap of 0.91 eV, of which a film 500 nm thick on a mirror, with no reflection at its front, absorbs 45.0 by direct transitions. With only the radiative loss of a perfect absorber with that gap, the film's efficiency would be 25.8%.", "The shift exceeds the gap that it corrects, so the strength of the absorption near the edge is uncertain. In a magnet one shift for all transitions is crude, and those within an ion's own shell, which colour many such crystals, are missing. Its magnetic order, with its orbitals, has less symmetry than the given structure, and so adds to any difference between polarisations. Domains, or warmth, would average that part out.", "The order of its spins splits polarisations that the given structure makes alike, so the spread of the onsets is unsure, and the birefringence may owe something to that order.", "The remaining notes are on the crystal's structure and ground state.", "In its magnetic order, a distortion strains the crystal by up to 0.7% and shifts atoms by up to 0.03 Å, which is averaged out in the structure that is given.", "Calculated moments can open a gap as narrow as this crystal's in one that is really a metal, as r²SCAN's do in TaSe₂, though a real gap may also be wider."]}, "run_times": {"this_property": ["HSE06 single point with band energies, 2 runs (22 atoms, 3×3×3 k-mesh, bands at 9 k-points, spin-polarised): 93 s to 1.8 min each on 16 vCPUs (Intel Xeon).", "PBEsol+U single point, 2 runs (22 atoms, 12 k-points, spin-polarised): 10 to 19 s each on 4 vCPUs (AMD EPYC).", "PBEsol+U search for the lowest filling of the orbitals (22 atoms, 12 k-points, spin-polarised, light settings): 73 s on 4 vCPUs (AMD EPYC).", "r²SCAN single point with independent-particle optics (22 atoms, 300 k-points, 150-point k-mesh for the optics, 196 bands, k·p interpolation between the k-points, spin-polarised): 2.0 min on 16 vCPUs (AMD EPYC).", "r²SCAN single point with independent-particle optics (22 atoms, 300 k-points, 1 k-point for the optics, 56 empty bands, spin-polarised): 1.9 min on 16 vCPUs (Intel Xeon).", "Together these used 2.1 vCPU-hours."]}}